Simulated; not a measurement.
{"formula": "WMoS4", "space_group": "Amm2", "property": "electronic permittivity and Born charges", "method": {"name": "HSE06 perturbation theory, with the ions held, on the structure from r²SCAN+rVV10", "program": "dft", "known_error": "In our tests of HSE06 on 19 crystals without moments, the electronic permittivity was typically 2% from the measured one, and at worst 35% too low."}, "notes": ["Those differ slightly, which adds to the error of any difference between the runs, and can by itself fail a check.", "The indices and the reflectance, at normal incidence, hold well below the gap and above the vibrations, and the polarisability is by Clausius and Mossotti's relation. A single permittivity is a mean over directions, and the single index and the reflectance follow from the mean electronic permittivity. The principal indices are listed lowest first, and the birefringence is their spread.", "Tensors have x along a and y in the plane of a and b, and a Born tensor is that of the atom at its site's listed position, with a row for each direction of the field. An element's sites are numbered in the structure's order.", "The structure's stability wasn't tested in HSE06.", "The values leave out spin–orbit coupling.", "The remaining notes are on the crystal's structure and ground state.", "The gap in r²SCAN+rVV10 is typically 20 to 30% too narrow, by our tests."], "caution": "Some of these results are doubtful; see the notes after them.", "structure": {"cell": {"a": 3.179, "b": 12.642, "c": 5.488}, "sites": [["W", "2a", 0, 0, 0], ["Mo", "2b", 0.5, 0, 0.4978], ["S", "4d", 0, 0.1233, 0.3319], ["S", "4e", 0.5, 0.1231, 0.8329]], "relaxed_in": "r²SCAN+rVV10", "starting_structure": "a calculated one from the Open Quantum Materials Database"}, "values": {"electronic_permittivity": 10.6, "refractive_index": 3.25, "principal_refractive_indices": [2.243, 3.637, 3.67], "birefringence": 1.426, "reflectance_below_the_gap": 0.28, "electronic_polarisability_Å3_per_formula_unit": 20.0, "electronic_permittivity_tensor": [[13.5, 0, 0], [0, 5.03, 0], [0, 0, 13.2]], "born_charges_e": [{"site": "W", "mean": -0.21, "tensor": [[-0.4, 0, 0], [0, -0.15, 0], [0, 0, -0.09]]}, {"site": "Mo", "mean": -0.98, "tensor": [[-1.07, 0, 0], [0, -0.53, 0], [0, 0, -1.34]]}, {"site": "S1", "mean": 0.38, "tensor": [[0.46, 0, 0], [0, 0.18, -0.02], [0, -0.03, 0.5]]}, {"site": "S2", "mean": 0.22, "tensor": [[0.28, 0, 0], [0, 0.16, 0.05], [0, -0.01, 0.22]]}]}, "ground_state": {"method": "r²SCAN+rVV10", "program": "dft", "energy_above_hull_meV_per_atom": 3, "magnetic_order": "none"}, "notes_on_the_results": {"notes": ["The field's k-mesh was a little too coarse. So HSE06's response is corrected by two thirds of the change that r²SCAN shows from that mesh to a converged one, since HSE06's electronic permittivity changed by about that share in our tests. Uncorrected, the mean electronic permittivity is 10.54.", "Light that passes straight through the layers has indices of 3.637 and 3.670, which differ by 0.033.", "Where the gap without exact exchange is narrow or closed, as it is here, HSE06's electronic permittivity can be far off.", "The remaining notes are on the crystal's structure and ground state.", "In a separate calculation of its elastic constants at 0 K, a strain lowered the structure's energy, so it came out mechanically unstable. These values are for it undistorted.", "The crystal's relaxation moved far from the starting structure."]}, "run_times": {"this_property": ["HSE06 single point (6 atoms, 48 k-points): 9 s on 16 vCPUs (AMD EPYC).", "HSE06 DFPT permittivity and Born charges with their ground state, 2 runs (6 atoms): 4.7 min (48 k-points) and 10 min (150 k-points) on 16 vCPUs (AMD EPYC).", "r²SCAN DFPT permittivity and Born charges with their ground state (6 atoms, 150 k-points): 37 s on 16 vCPUs (AMD EPYC).", "r²SCAN DFPT permittivity and Born charges with their ground state (6 atoms, 168 k-points, further k-points of its own for the field's response): 8 s on 16 vCPUs (AMD EPYC).", "Together these used 4.2 vCPU-hours."]}}